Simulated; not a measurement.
{"formula": "Ni6Sn2B", "space_group": "Fm-3m", "property": "Mössbauer parameters", "of": {"nucleus": "119Sn"}, "method": {"name": "r²SCAN", "program": "dft", "known_error": "In our tests its isomer shifts missed 27 measured ones by 0.12 mm/s on average, and its splittings were typically a quarter off, and too large for tin(II)."}, "notes": ["The parameters are for atoms at rest. Velocities are for the γ ray of 23.87 keV.", "The isomer shift is against CaSnO₃ or SnO₂, from the density at the nucleus by a straight line that is fitted to the measured shifts of 27 sites. How well it ranks similar crystals hasn't been tested.", "The values leave out spin–orbit coupling."], "caution": "The crystal's structure or ground state is in some doubt; see the notes after the results.", "structure": {"cell": {"a": 7.55}, "sites": [["Ni", "24e", 0.2569, 0, 0], ["Sn", "8c", 0.25, 0.25, 0.25], ["B", "4a", 0, 0, 0]], "relaxed_in": "r²SCAN", "starting_structure": "a calculated one from the Alexandria database"}, "values": {"sites": {"Sn": {"isomer_shift_mm_per_s": 1.32, "quadrupole_splitting_mm_per_s": 0}}}, "ground_state": {"method": "r²SCAN", "program": "dft", "energy_above_hull_meV_per_atom": 50, "magnetic_order": "none"}, "notes_on_the_results": {"notes": ["By Löwdin's projections, Sn's valence shell holds 1.43 s and 3.00 p electrons. These counts move charge from anions to cations, so they compare only between sites with like neighbours, and to about 0.03 electron. In a few test crystals an s electron was worth about +3.6 mm/s of shift, and a p electron −0.4.", "The remaining notes are on the crystal's structure and ground state.", "Learned potentials relaxed some other structures of this formula and put them higher, and DFT didn't calculate them, so one may still be lower."]}, "run_times": {"this_property": ["r²SCAN single point with electric field gradients, 2 runs (9 atoms): 15 s (12×12×12 k-mesh) and 21 s (15×15×15 k-mesh) on 4 vCPUs (AMD EPYC).", "r²SCAN single point (9 atoms, 9×9×9 k-mesh): 9 s on 4 vCPUs (AMD EPYC).", "Together these used 3.0 vCPU-minutes."]}}